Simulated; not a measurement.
{"formula": "Sc8Fe2Ag", "space_group": "Imm2", "property": "magnetic moments under pressure", "method": {"name": "r²SCAN, from cells of slightly less and more volume with the shape and atoms relaxed, at 0 K", "program": "dft", "known_error": "In our tests of r²SCAN on three strongly magnetic metals, the net moment's fall with pressure was within 12% of the measured one in two of them, but three times too small in YFe₂, and in 29 crystals whose d ln m/d ln V was 1 or more, another meta-GGA found no magnetic order in half, and typically differed by a factor of two in the rest."}, "notes": ["The remaining notes are on the crystal's structure and ground state.", "r²SCAN puts the magnetic metals Cr, Fe and Co too low in energy beside many of their compounds, so one that has been made can seem unstable, most of all where that element is among its competing phases.", "r²SCAN can give a metal moments that are too large, or that the real one lacks, and can choose the wrong order."], "values": {"log_moment_slope_with_log_volume": 1.29, "hydrostatic_bulk_modulus_GPa": 65.6}, "structure": {"cell": {"a": 4.825, "b": 14.583, "c": 6.523}, "sites": [["Sc", "2a", 0, 0, 0], ["Sc", "2b", 0, 0.5, 0.2117], ["Sc", "4d", 0, 0.1619, 0.6269], ["Sc", "4d", 0, 0.2098, 0.0974], ["Sc", "4d", 0, 0.3876, 0.7822], ["Fe", "4d", 0, 0.3335, 0.4026], ["Ag", "2a", 0, 0, 0.4154]], "relaxed_in": "r²SCAN", "starting_structure": "a calculated one from the Alexandria database"}, "ground_state": {"method": "r²SCAN", "program": "dft", "energy_above_hull_meV_per_atom": 82, "magnetic_order": "antiferromagnetic"}, "notes_on_the_results": {"notes": ["With 2% less and more volume (steps of 0.02 in ln V), and the shape and atoms relaxed, in the same magnetic order, the pressure changes by +1.35 and −1.27 GPa, which is a bulk modulus of 65.6 GPa. Each 1% of volume changes a by 0.32%, b by 0.35% and c by 0.34%.", "The integral of the spin density's size, which is 0.66 μB per atom, changes by −2.66% when squeezed and by +2.50% when stretched, so d ln m/d ln V is 1.29."]}, "run_times": {"this_property": ["r²SCAN relaxation in a fixed cell, 6 runs (11 atoms, 432 k-points, spin-polarised): from 2.4 min (2 steps) to 5.1 min (4 steps) on 16 vCPUs, summing to 22 min."]}}